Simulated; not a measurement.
{"title": "Later ligand exchange, on hydroxylated monoclinic ZrO₂(-111), with 4.5 bridging OH per nm²: first Zr(NEt₂)₄ binds at O–H and loses NEt₂ as HNEt₂; and in this step the grafted group loses NEt₂ as HNEt₂ to another O–H", "sort": "later ligand exchange", "process": "Steps of this sort occur in a precursor's half-cycle of atomic layer deposition. These molecules and this surface are one of many combinations that were calculated for comparison, and need not be a working process.", "equation": "O–H* + O–Zr(NEt₂)₃* → (O)₂Zr(NEt₂)₂* + HNEt₂", "notation": "A star marks what is bound to the surface. The atoms before a grafted atom count the surface's hydrogens that its ligands have taken, and it may be bonded to more. NEt₂ is diethylamido.", "surface": "hydroxylated monoclinic ZrO₂(-111), with 4.5 bridging OH per nm², carrying the product of O–H* + Zr(NEt₂)₄ → O–Zr(NEt₂)₃* + HNEt₂. Its Zr atom is bonded to two O of the face's own", "molecules": ["Zr(NEt₂)₄, tetrakis(diethylamido)zirconium", "HNEt₂, diethylamine"], "series": [{"series": "on several surfaces: first Zr(NEt₂)₄ binds at X–H and loses NEt₂ as HNEt₂; and in this step the grafted group loses NEt₂ as HNEt₂ to another X–H", "what_changes": "the surface", "here": "hydroxylated monoclinic ZrO₂(-111), with 4.5 bridging OH per nm²"}, {"series": "on hydroxylated monoclinic ZrO₂(-111), with 4.5 bridging OH per nm²: first ZrL₄ binds at O–H and loses L as HL; and in this step the grafted group loses L as HL to another O–H", "what_changes": "the ligand L", "here": "NEt₂"}, {"series": "on hydroxylated monoclinic ZrO₂(-111), with 4.5 bridging OH per nm²: Zr(NEt₂)₄ loses one NEt₂ after another, the first as it arrives from the gas", "what_changes": "the number of ligands already lost", "here": 1}], "method": {"slab": "The slab was cut from the bulk crystal, with 3 trilayers, of which the lowest is held. Water was split on it, at places that were sought with the learned potential PET-MAD and ranked in r²SCAN+rVV10. Its back has the same ending, which is held too. The cell has r²SCAN+rVV10's own lattice constants. Every OH bridges two Zr, whereas half of those on the like face of HfO₂ are terminal, so the two differ in their sites as well as their cation. For this record DFT relaxed all but the 45 held atoms of the slab's 171 (Zr₃₇C₁₂H₄₁N₃O₇₈), in a periodic cell of 11.97 by 12.18 Å at 114° (1.33 nm²) that is 30 Å high. Any DFT that went into making the slab beforehand, as for its lattice constants, was done in our DFT code, another plane-wave PAW code.", "dft": "Plane-wave PAW DFT in VASP 6.6.1, with a cutoff of 500 eV, the Γ point alone, Gaussian smearing of 0.01 eV and a dipole correction. Each gas is one molecule in a box, at the same cutoff. The PAW datasets are VASP's C_GW_new, H_GW, N_GW_new, O_GW_new and Zr_sv_GW, whose projectors are applied in real space on slabs. Structures were converged on r²SCAN+rVV10's own forces, to 0.03 eV/Å unless a doubt says otherwise, by our optimiser, in which a learned potential only chooses the next point. Each energy is then a single point from a fresh start, with its total moment held at a whole number. Where a closed shell on a slab had orbitals that polarise easily, or a narrow gap, a start with opposed moments was tried too, and a triplet if that won, if the gap was narrow or, in r²SCAN+rVV10, if one atom had filled and empty levels close together. A molecule with a small gap was tried at other total moments. Other methods began from r²SCAN+rVV10's moments, and on a slab kept an open shell's total. The lowest state is given, and that search can miss a lower one. The values in HSE06-D3(BJ), rev-vdW-DF2 and RPBE are such single points on r²SCAN+rVV10's structures, and not those methods' own minima or saddles. RPBE has no dispersion term, so can put a state that dispersion binds, as it does a large adsorbed molecule, far too high. Short launches in RPBE start each run, seed its spins, and print the charges of r²SCAN+rVV10's orbitals, which they then hold still. Their energies and forces, of which VASP can warn, aren't used.", "search": "Paths were searched with the potential PET-MAD (PET-MAD-S 1.6, learned from r²SCAN without spin), with D3(BJ) added. From 24 choices of reacting atoms it relaxed 220 poses with the bonds half made, tried to climb from 32 of them to saddles, and drove the bonds from 20 other starts, and found 46 paths, repeats included. The choices were of these sorts: at an OH bonded to two Zr, with that group's own hydrogen; at an O atom bonded to three Zr, with the proton of a neighbour, an OH bonded to two Zr; with the proton of an OH bonded to two Zr, the Zr keeping the bonds that it has. A second learned potential made 192 further searches for saddles. 8 of the lowest paths were then tried in DFT. The record gives one that runs downhill from the gas if there is one, and otherwise the lowest, preferring those without side reactions. Each saddle has a negative curvature in DFT, and was followed down on both sides. A lower path, or another reaction altogether, may exist.", "zero_point_terms": "They are harmonic, from the vibrations of 16 atoms at and around the reacting bonds, with all the others held. Each is for r²SCAN+rVV10's own states, and needn't suit a method whose value is between others. None is given for a value whose free molecule isn't wholly among those atoms. DFT's are from central differences of 0.03 Å, which soften the turning of an X–H, so that a free H₂'s or HF's reads up to about 200i cm⁻¹. "}, "known_errors": ["This sort of step missed our check against measurements. Against 4 measured apparent activation energies, of silanes with silica's OH and of water with Al–CH₃, with zero-point terms added, r²SCAN+rVV10 was off by 0.27 eV on average (31% of their mean size), and too low in 2. On the same structures the error was 0.26 eV (30%) in HSE06-D3(BJ), 0.28 eV (33%) in rev-vdW-DF2, 0.48 eV (56%) in RPBE. Of 5 differences over 0.3 eV between those cases, r²SCAN+rVV10 had the right sign in 3, and was off by 0.45 eV (55%) on average. One reference was measured in supercritical CO₂, and one is our slope through two measured rates. No barrier of a metal precursor, or on a nitride, was checked. As a rough test of energies, one molecule's ligand exchanges in r²SCAN+rVV10 released this share of a whole cycle's measured heat, which includes the film's condensation: 72% for Al₂O₃. These checks, and any counts of repeated searches, are from calculations in our DFT code, another code. On our DFT code's structures for 81 cases, VASP's barriers and energies differed from that code's by a mean 0.016 eV in r²SCAN+rVV10 (1.4% of their mean size), by 0.009 eV or less in HSE06-D3(BJ) and RPBE (under 1%), and by 0.031 eV in rev-vdW-DF2 (3%). In the 38 quickest of 64 cases that were repeated whole, r²SCAN+rVV10's values differed by a median 0.013 eV (1%). But three of those searches ended with another path or site, and had values up to fourfold, or 1.5 eV, apart.", "In 97 random steps of this kind, searched with one potential, a second search with twice the tries found a path more than 0.1 eV lower, or one with no barrier, in 16, where barriers averaged 0.9 eV. Three slower ones hadn't ended, and neither search can find a mechanism that wasn't among its routes.", "In our DFT code, a finer k-mesh moved barriers and reaction energies by under 0.01 eV on average (under 1%), and by 0.17 eV at most.", "Energies are electronic ones, extrapolated to no smearing, with no zero-point, thermal or entropy terms and no spin–orbit coupling. They hold for this slab and coverage, and the slab's size wasn't varied for this case."], "doubts": ["Some of these results are doubtful; see the notes after them."], "reacting_bonds": {"site_and_mechanism": "with the proton of an OH bonded to two Zr, the Zr keeping the bonds that it has", "bonds_to_form": ["H121–N129"], "bonds_to_break": ["O115–H121"], "bonds_free_to_break_or_stay": ["Zr105–N129", "Zr126–N129"]}, "outcome": "One saddle was found on the path. The path's largest rise is from the surface before the step to the products apart.", "values": [{"quantity": "barrier", "definition": "The energy of the saddle less that of the surface before the step.", "eV": {"r²SCAN+rVV10": 1.08, "HSE06-D3(BJ)": 1.08, "rev-vdW-DF2": 0.97, "RPBE": 0.67}, "agreement": "The slab's 3 methods with dispersion span 0.11 eV, or 10% of r²SCAN+rVV10's value.", "zero_point_term_to_add_eV": {"r²SCAN+rVV10": -0.12}}, {"quantity": "reverse barrier", "definition": "The energy of the saddle less that of the path's end.", "eV": {"r²SCAN+rVV10": 0.35, "HSE06-D3(BJ)": 0.36, "rev-vdW-DF2": 0.38, "RPBE": 0.56}, "agreement": "The slab's 3 methods with dispersion span 0.03 eV, or 9% of r²SCAN+rVV10's value.", "zero_point_term_to_add_eV": {"r²SCAN+rVV10": -0.17}}, {"quantity": "largest rise, with further reactions", "definition": "Each method's own largest rise from one state to a later one, between the reactants and the products, among the states that it calculated. In r²SCAN+rVV10 it's from the surface before the step to the products apart. It isn't that of the equation as written, since other bonds have changed too (in the surface after the step, Zr102–N144 parted).", "eV": {"r²SCAN+rVV10": 1.3, "HSE06-D3(BJ)": 1.29, "rev-vdW-DF2": 1.06, "RPBE": 0.67}, "agreement": "The slab's 3 methods with dispersion span 0.24 eV, or 18% of r²SCAN+rVV10's value."}, {"quantity": "reaction energy, with further reactions", "definition": "The energy of the products apart less that of the surface before the step. It's negative where the step releases energy. The surface after was relaxed from this path's end, and may not be in its lowest form. It isn't that of the equation as written, since other bonds have changed too (in the surface after the step, Zr102–N144 parted).", "eV": {"r²SCAN+rVV10": 1.3, "HSE06-D3(BJ)": 1.29, "rev-vdW-DF2": 1.06, "RPBE": -0.51}, "agreement": "The slab's 3 methods with dispersion agree on the sign, and span 0.24 eV, or 18% of r²SCAN+rVV10's value. RPBE, without dispersion, has the opposite sign to r²SCAN+rVV10."}, {"quantity": "reaction energy to the lowest product found", "definition": "The same equation's energy, to the lowest product of a separate search over sites and conformers, which a learned potential proposed and DFT relaxed. No path to that product was calculated. This case's series take this value. Its route or site, before it relaxed: at an O atom bonded to three Zr, with the proton of a neighbour, an OH bonded to two Zr. In it O96 is bonded to Zr92, Zr102, Zr99 and Zr126; Zr102 is bonded to O118, O114, O111, O81, O96, O88 and O108; O115 is bonded to Zr126, Zr92 and Zr105; Zr126 is bonded to O118, O115, N159, N129, O96 and O108.", "eV": {"r²SCAN+rVV10": 0.72, "HSE06-D3(BJ)": 0.68, "rev-vdW-DF2": 0.49, "RPBE": -1.12}, "agreement": "The slab's 3 methods with dispersion agree on the sign, and span 0.23 eV, or 32% of r²SCAN+rVV10's value. RPBE, without dispersion, has the opposite sign to r²SCAN+rVV10."}, {"quantity": "reaction energy before anything leaves", "definition": "The energy of the path's end less that of the surface before the step.", "eV": {"r²SCAN+rVV10": 0.73, "HSE06-D3(BJ)": 0.72, "rev-vdW-DF2": 0.59, "RPBE": 0.12}, "agreement": "The slab's 3 methods with dispersion agree on the sign, and span 0.14 eV, or 19% of r²SCAN+rVV10's value. RPBE, without dispersion, has the same sign as r²SCAN+rVV10.", "zero_point_term_to_add_eV": {"r²SCAN+rVV10": 0.05}}, {"quantity": "desorption energy of what leaves, with further reactions", "definition": "The energy of the products apart less that of the path's end. It includes the surface's relaxation afterwards, and no barrier to it was searched for. It isn't that of the equation as written, since other bonds have changed too (in the surface after the step, Zr102–N144 parted).", "eV": {"r²SCAN+rVV10": 0.57, "HSE06-D3(BJ)": 0.57, "rev-vdW-DF2": 0.47, "RPBE": -0.63}, "agreement": "The slab's 3 methods with dispersion agree on the sign, and span 0.10 eV, or 18% of r²SCAN+rVV10's value. RPBE, without dispersion, has the opposite sign to r²SCAN+rVV10."}], "rate_constants": {"about": "log₁₀ of rates in s⁻¹ over one saddle at one site, by harmonic transition-state theory. Each takes its method's energies, and r²SCAN+rVV10's quantum vibrations of the atoms that the zero-point terms cover, with those under 50 cm⁻¹ raised to that. The spread is that of the methods with dispersion. It isn't the whole error, since tunnelling, other paths, anharmonic motion and the other atoms' entropy are left out. None is given where a barrier is too low for the theory, or from a molecule that the method binds by under 3kT. They haven't been checked against measurements, and aren't rates of growth or etching.", "tables": [{"of": "From the surface before the step over the saddle. The products lie above this saddle, so the whole step can be far slower.", "rates": [{"celsius": 100, "log10_per_second": {"r²SCAN+rVV10": -0.4, "HSE06-D3(BJ)": -0.3, "rev-vdW-DF2": 1.1, "RPBE": 5.2}, "spread_in_decades": 1.5}, {"celsius": 200, "log10_per_second": {"r²SCAN+rVV10": 2.4, "HSE06-D3(BJ)": 2.5, "rev-vdW-DF2": 3.6, "RPBE": 6.8}, "spread_in_decades": 1.2}, {"celsius": 300, "log10_per_second": {"r²SCAN+rVV10": 4.2, "HSE06-D3(BJ)": 4.3, "rev-vdW-DF2": 5.2, "RPBE": 7.8}, "spread_in_decades": 1.0}, {"celsius": 400, "log10_per_second": {"r²SCAN+rVV10": 5.5, "HSE06-D3(BJ)": 5.5, "rev-vdW-DF2": 6.3, "RPBE": 8.6}, "spread_in_decades": 0.8}]}, {"of": "Backwards from the path's end over the saddle. The molecule can desorb instead, so this doesn't rank gases by how readily they react.", "rates": [{"celsius": 100, "log10_per_second": {"r²SCAN+rVV10": 10.2, "HSE06-D3(BJ)": 10.2, "rev-vdW-DF2": 9.9, "RPBE": null}, "spread_in_decades": 0.3}, {"celsius": 200, "log10_per_second": {"r²SCAN+rVV10": 10.8, "HSE06-D3(BJ)": 10.8, "rev-vdW-DF2": 10.5, "RPBE": null}, "spread_in_decades": 0.3}, {"celsius": 300, "log10_per_second": {"r²SCAN+rVV10": 11.2, "HSE06-D3(BJ)": 11.2, "rev-vdW-DF2": 11.0, "RPBE": null}, "spread_in_decades": 0.2}, {"celsius": 400, "log10_per_second": {"r²SCAN+rVV10": 11.5, "HSE06-D3(BJ)": 11.5, "rev-vdW-DF2": 11.3, "RPBE": null}, "spread_in_decades": 0.2}]}]}, "notes": ["HSE06-D3(BJ)'s exact exchange is on VASP's coarser grid (PRECFOCK = Fast). "], "states": {"about": "All of these are r²SCAN+rVV10's, unless a key names another method. An atom's number is its place in the cell, and a bonded neighbour is any atom within about 1.3 times the sum of the covalent radii, which at a saddle can be a mere contact. Energies count from the surface before the step, with any arriving gas far away. An imaginary wavenumber is from DFT's curvature along a direction that the optimiser's model gave, so its size is roughly a lower limit. A slab's gap and edges are those of the whole thin slab at its k-points, surface states and underside included, so they aren't the material's own. Where a molecule has no bound empty level, its LUMO is a state of its box. The dipole is the whole cell's, and is positive where its positive end is on top. Bader's charges are from VASP's smooth valence density, in basins that critic2 found, and in tests lay up to 0.23 e from those of our DFT code (about 6% of Si's, and 10% of H's). ", "in_order": [{"state": "the surface before the step", "is": "a minimum", "energy_eV": 0.0, "lengths_Å": {"H121–N129": 3.08, "O115–H121": 0.96, "Zr105–N129": 2.46, "Zr126–N129": 2.23}, "bonded_neighbours_Å": {"Zr105": "O84 2.09, O110 2.11, O112 2.14, O108 2.20, O85 2.22, O115 2.24, N129 2.46", "O115": "H121 0.96, Zr92 2.17, Zr105 2.24", "H121": "O115 0.96", "Zr126": "O118 1.92, O108 2.23, N159 2.10, N144 2.18, N129 2.23, C130 2.85", "N129": "C128 1.48, C130 1.49, Zr126 2.23, Zr105 2.46"}, "bader_charges_e": {"Zr105": 2.67, "O115": -1.34, "H121": 0.63, "Zr126": 2.44, "N129": -1.28}, "gap_eV": {"r²SCAN+rVV10": 2.98, "HSE06-D3(BJ)": 3.96}, "band_edges_from_the_vacuum_eV": {"r²SCAN+rVV10": {"highest_filled": -4.7, "lowest_empty": -1.72}, "HSE06-D3(BJ)": {"highest_filled": -5.31, "lowest_empty": -1.35}}, "dipole_e_Å": 0.3}, {"state": "the path's start", "is": "a minimum", "energy_eV": 0.0, "lengths_Å": {"H121–N129": 3.08, "O115–H121": 0.96, "Zr105–N129": 2.46, "Zr126–N129": 2.23}}, {"state": "the saddle", "is": "a saddle", "energy_eV": 1.08, "lengths_Å": {"H121–N129": 1.39, "O115–H121": 1.16, "Zr105–N129": 3.29, "Zr126–N129": 2.27}, "angles_deg": {"O115–H121–N129": 173, "Zr105–N129–H121": 43, "Zr126–N129–H121": 101}, "imaginary_wavenumber_per_cm": 842, "bonded_neighbours_Å": {"Zr105": "O84 1.96, O110 2.07, O115 2.12, O85 2.16, O108 2.21, O112 2.21", "O115": "H121 1.16, Zr92 2.09, Zr105 2.12", "H121": "O115 1.16", "Zr126": "O118 1.95, O108 2.23, N159 2.09, N144 2.15, N129 2.27", "N129": "C130 1.48, C128 1.48, Zr126 2.27"}, "bader_charges_e": {"Zr105": 2.64, "O115": -1.31, "H121": 0.57, "Zr126": 2.44, "N129": -1.26}, "gap_eV": {"r²SCAN+rVV10": 3.05, "HSE06-D3(BJ)": 4.0}, "dipole_e_Å": 0.28, "other_bonds_since_the_reactants": "Zr103–O119 parted"}, {"state": "the path's end", "is": "a minimum", "energy_eV": 0.73, "lengths_Å": {"H121–N129": 1.04, "O115–H121": 1.78, "Zr105–N129": 3.4, "Zr126–N129": 2.42}, "bonded_neighbours_Å": {"Zr105": "O84 1.96, O115 2.04, O110 2.08, O108 2.21, O85 2.22, O112 2.24", "O115": "Zr92 2.01, Zr105 2.04", "H121": "N129 1.04", "Zr126": "O118 1.92, O108 2.18, N159 2.10, N144 2.13, N129 2.42", "N129": "H121 1.04, C130 1.49, C128 1.50, Zr126 2.42"}, "bader_charges_e": {"Zr105": 2.62, "O115": -1.26, "H121": 0.5, "Zr126": 2.43, "N129": -1.25}, "gap_eV": {"r²SCAN+rVV10": 3.25, "HSE06-D3(BJ)": 4.21}, "dipole_e_Å": 0.5, "other_bonds_since_the_reactants": "Zr103–O119 parted"}, {"state": "the surface after the step", "is": "a minimum", "bonded_neighbours_Å": {"Zr105": "O115 2.03, O84 2.03, O110 2.07, O112 2.21, O85 2.30, O108 2.39, N159 2.65", "O115": "Zr92 1.99, Zr105 2.03", "Zr126": "O118 1.90, O108 1.99, N144 2.07, N159 2.13"}, "bader_charges_e": {"Zr105": 2.62, "O115": -1.25, "Zr126": 2.38}, "gap_eV": {"r²SCAN+rVV10": 3.7, "HSE06-D3(BJ)": 4.68}, "band_edges_from_the_vacuum_eV": {"r²SCAN+rVV10": {"highest_filled": -5.3, "lowest_empty": -1.6}, "HSE06-D3(BJ)": {"highest_filled": -5.92, "lowest_empty": -1.24}}, "dipole_e_Å": 0.46, "other_bonds_since_the_reactants": "Zr105–N159 formed, and Zr102–N144 parted"}, {"state": "the leaving gas", "is": "a molecule of C₄H₁₁N", "lengths_Å": {"H121–N129": 1.02}, "bonded_neighbours_Å": {"H121": "N129 1.02", "N129": "H121 1.02, C130 1.46, C128 1.46"}, "bader_charges_e": {"H121": 0.39, "N129": -1.15}, "homo_lumo_gap_eV": {"r²SCAN+rVV10": 5.12, "HSE06-D3(BJ)": 5.58}}]}, "structures": {"about": "Positions in Å of the reacting groups and the atoms that hold them, with the vacuum along +z. The slab is periodic in its plane, so two bonded atoms may be printed a cell apart. The minima and saddles are r²SCAN+rVV10's.", "the path's start": "O84 0.45 10.19 13.22; O85 -2.37 10.99 13.54; Zr92 2.19 9.17 14.01; Zr105 -0.57 11.05 14.83; O108 -1.48 9.08 15.13; O110 0.86 12.61 14.81; O112 -1.67 12.88 15.07; O115 1.18 10.00 15.74; O118 -3.78 8.98 16.38; H121 1.75 10.54 16.30; Zr126 -2.09 9.01 17.28; C127 0.96 12.19 18.12; C128 -0.06 11.06 18.23; N129 -1.15 11.03 17.22; C130 -2.33 11.83 17.67; C131 -2.09 13.27 18.11; H132 1.79 12.01 18.80; H133 1.36 12.29 17.10; H134 0.53 13.16 18.37; H135 0.49 10.11 18.16; H136 -0.50 11.09 19.24; H137 -3.07 11.82 16.87; H138 -2.81 11.31 18.53; H139 -1.51 13.33 19.03; H140 -1.59 13.85 17.34; H141 -3.06 13.73 18.31; N144 -1.09 7.07 17.10; N159 -2.80 8.83 19.25", "the saddle": "O84 0.49 10.26 13.11; O85 -2.37 10.98 13.50; Zr92 2.18 9.23 14.11; Zr105 -0.50 11.04 14.60; O108 -1.43 9.12 15.19; O110 0.79 12.65 14.62; O112 -1.68 12.84 15.12; O115 1.09 10.11 15.66; O118 -3.65 9.17 16.47; H121 0.55 10.22 16.68; Zr126 -1.93 8.92 17.36; C127 2.20 10.53 18.51; C128 0.76 10.18 18.89; N129 -0.24 10.36 17.81; C130 -0.94 11.65 17.96; C131 -0.08 12.90 17.90; H132 2.58 9.86 17.74; H133 2.29 11.55 18.13; H134 2.84 10.43 19.39; H135 0.75 9.14 19.23; H136 0.45 10.78 19.76; H137 -1.71 11.73 17.17; H138 -1.51 11.64 18.91; H139 0.56 12.98 18.79; H140 0.57 12.90 17.02; H141 -0.72 13.79 17.88; N144 -1.23 6.90 17.15; N159 -2.89 9.04 19.21", "the path's end": "O84 0.50 10.29 13.09; O85 -2.37 10.98 13.50; Zr92 2.15 9.27 14.13; Zr105 -0.46 11.03 14.62; O108 -1.49 9.18 15.25; O110 0.80 12.68 14.70; O112 -1.68 12.84 15.14; O115 1.07 10.11 15.61; O118 -3.75 8.98 16.44; H121 0.22 10.49 17.12; Zr126 -2.06 8.89 17.34; C127 2.04 10.58 18.69; C128 0.60 10.29 19.09; N129 -0.38 10.50 17.98; C130 -1.09 11.80 18.08; C131 -0.21 13.04 18.06; H132 2.35 9.94 17.86; H133 2.17 11.62 18.36; H134 2.70 10.40 19.54; H135 0.53 9.26 19.43; H136 0.29 10.92 19.93; H137 -1.81 11.87 17.25; H138 -1.69 11.76 19.00; H139 0.41 13.11 18.95; H140 0.45 13.03 17.19; H141 -0.84 13.93 18.01; N144 -1.28 6.92 17.20; N159 -3.06 9.16 19.17"}, "notes_on_the_results": {"doubts": ["By the surface after the step, Zr102–N144 parted too. The equation doesn't show that, and the energies include it.", "This path's product lies 0.6 eV above the lowest that was found in r²SCAN+rVV10, so the rise to it is this path's alone, and the step's may be far lower."]}, "run_times": ["search for the lowest product with the learned potential PET-MAD and D3(BJ), 2 runs (171 to 187 atoms): 636 to 1,355 s each on 16 vCPUs (AMD EPYC, Intel Xeon).", "first guesses at the step's saddles with the learned potential PET-MAD and D3(BJ), 2 runs (171 to 187 atoms): 1,131 to 1,288 s each on 16 vCPUs (AMD EPYC).", "relaxations with a learned potential, and not DFT, 2 runs (155 to 171 atoms): 20 to 98 s each on one shared H100.", "checks of the proposed structures with the learned potential PET-MAD and D3(BJ), 3 runs (171 to 187 atoms): 124 to 541 s each on 8 vCPUs (AMD EPYC).", "r²SCAN+rVV10 relaxation in VASP, with the learned potential PET-MAD choosing the steps, 11 runs (126 to 171 atoms): 507 to 2,298 s each on 32 vCPUs (AMD EPYC, Intel Xeon).", "r²SCAN+rVV10 single point in VASP, after a rough start in RPBE, 14 runs (126 to 171 atoms): 377 to 702 s each on 32 vCPUs (AMD EPYC, Intel Xeon).", "r²SCAN+rVV10 relaxation of a molecule in VASP, with the learned potential PET-MAD choosing the steps, 3 runs (16 to 61 atoms): 155 to 2,414 s each on 8 vCPUs (AMD EPYC, Intel Xeon).", "r²SCAN+rVV10 single point of a molecule in VASP, after a rough start in RPBE, 3 runs (16 to 61 atoms): 190 to 2,531 s each on 8 vCPUs (AMD EPYC, Intel Xeon).", "search for the step's paths with the learned potential PET-MAD and D3(BJ) (171 atoms): 8,007 s on 16 vCPUs (AMD EPYC).", "searches for saddles and their ends with a learned potential, and not DFT, 3 runs (171 atoms): 33 to 345 s each on one shared H100.", "turning groups about their bonds, with no energies: 4 s on 4 vCPUs (AMD EPYC).", "r²SCAN+rVV10 search for saddles and their ends in VASP, with the learned potential PET-MAD choosing the steps (171 atoms): 21,204 s on 32 vCPUs (AMD EPYC).", "rev-vdW-DF2 single point in VASP, after a rough start in RPBE, 5 runs (155 to 171 atoms): 374 to 680 s each on 16 vCPUs (AMD EPYC, Intel Xeon).", "RPBE single point in VASP, after a rough start in RPBE, 5 runs (155 to 171 atoms): 423 to 559 s each on 16 vCPUs (AMD EPYC, Intel Xeon).", "HSE06-D3(BJ) single point in VASP, after a rough start in RPBE, 5 runs (155 to 171 atoms): 905 to 1,811 s each on 32 vCPUs (AMD EPYC, Intel Xeon).", "rev-vdW-DF2 single point of a molecule in VASP, after a rough start in RPBE (16 atoms): 74 s on 8 vCPUs (Intel Xeon).", "RPBE single point of a molecule in VASP, after a rough start in RPBE (16 atoms): 38 s on 8 vCPUs (Intel Xeon).", "HSE06-D3(BJ) single point of a molecule in VASP, after a rough start in RPBE (16 atoms): 110 s on 8 vCPUs (Intel Xeon).", "r²SCAN+rVV10 force constants by finite differences in VASP, 4 runs (155 to 171 atoms): 8,838 to 20,549 s each on 32 vCPUs (AMD EPYC, Intel Xeon).", "r²SCAN+rVV10 force constants by finite differences in VASP (16 atoms): 2,928 s on 8 vCPUs (Intel Xeon)."]}